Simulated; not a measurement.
{"formula": "Ca2VO3", "space_group": "Immm", "property": "lattice thermal conductivity", "of": {"temperature_K": 600}, "method": {"name": "the phonons' Boltzmann equation with three-phonon, four-phonon and isotope scattering but none by spins, and wave-like tunnelling between branches, on forces from r²SCAN+U", "program": "The DFT code, phono3py 4.13 and FourPhonon 1.3, with our own scripts for the force constants", "known_error": "In our test of r²SCAN near 300 K on 44 crystals that are bonded in three dimensions, it lay typically 13% above single crystals' measured values and 50% above polycrystals', and one in ten was off by a factor of 2. None of those was a metal or a magnet, or held hydrogen."}, "notes": ["The conductivity is a mean over directions, for the perfect lattice as it is at 0 K, whether or not that survives to this temperature.", "The force constants were fitted to the forces in 76 randomly displaced supercells, with Born charges found by perturbation theory with PBEsol+U, on the crystal as relaxed in that, with a U of 2.4 eV on V.", "The strongest bonds set the cubic forces' share, which says little of a loosely held atom.", "The carriers' medians are weighted by the heat that each mode carries, and that of the free path needn't be the product of the other two. These medians follow whichever modes still carry the heat, so more scattering can raise them.", "Branches are counted from the lowest at each wavevector.", "The phonons' mesh has 2,210 wavevectors, and a listed mode's share of the heat is that of all its equivalent wavevectors together. The modes nearest Γ also stand for the longer waves that the mesh misses, so their shares, and those of the lowest frequencies, depend on the mesh. The four-phonon rates are sampled at random, so the lifetime and share of a mode that is scattered mostly that way can be far off.", "Tunnelling between branches is in the conductivity, and is left out of the shares of the heat and of the medians.", "The crystal is taken as perfectly ordered, and any mixing of its elements on one kind of site, as in a solid solution, would usually lower the conductivity, and greatly if their masses differ widely.", "An element's sites are numbered in the order in which the structure lists them.", "The heat capacity and the diffusivity too are the vibrations' alone.", "Wavevectors q are in the reciprocal axes of the conventional cell.", "The remaining notes are on the crystal's structure and ground state.", "In our tests on oxides, the gap in r²SCAN with a U missed measured ones by 0.5 eV on average, and was about as often too wide as too narrow.", "r²SCAN+U can choose the wrong magnetic order, or give one to a crystal that really has none."], "caution": "The crystal's structure or ground state is in some doubt; see the notes after the results.", "structure": {"cell": {"a": 3.27, "b": 4.639, "c": 9.769}, "sites": [["Ca", "4i", 0, 0, 0.3341], ["V", "2a", 0, 0, 0], ["O", "2d", 0.5, 0, 0.5], ["O", "4j", 0.5, 0, 0.1542]], "relaxed_in": "r²SCAN+U (U = 1 eV on V)", "starting_structure": "a calculated one from the Alexandria database"}, "values": {"conductivity_W_per_m_K": 11, "conductivity_by_axis_W_per_m_K": {"a": 12, "b": 10, "c": 9.8}, "isotopically_pure_conductivity_W_per_m_K": 11, "conductivity_in_100_nm_grains_W_per_m_K": 6.5, "conductivity_by_axis_within_one_100_nm_grain_W_per_m_K": {"a": 7.6, "b": 6.3, "c": 5.7}, "frequency_below_which_heat_is_carried_in_100_nm_grains_cm-1": {"50%": 144, "90%": 294}, "percent_of_heat_by_the_lowest_three_branches_in_100_nm_grains": 66, "lattice_thermal_diffusivity_mm2_per_s": 3.3, "isochoric_heat_capacity_MJ_per_m3_K": 3.18, "heat_carriers": {"median_free_path_nm": 30, "median_speed_km_per_s": 4.2, "median_lifetime_ps": 6.3, "percent_of_heat_capacity_that_carries_half_the_heat": 0.68}, "frequency_below_which_heat_is_carried_cm-1": {"50%": 91, "90%": 249}, "percent_of_heat_by_frequency_cm-1": {"0 to 50": 30, "50 to 100": 23, "100 to 150": 17, "150 to 200": 11, "200 to 250": 9, "250 to 300": 4, "300 to 350": 3, "over 350": 2}, "percent_of_heat_by_branch": {"1": 46, "2": 20, "3": 13, "4": 3, "5": 3, "6": 3, "7 to 18": 12}, "modes_that_carry_the_most_heat": [{"branch": 1, "at": "q = (1/17, 0, 0)", "equivalent_wavevectors": 2, "frequency_cm-1": 26, "speed_km_per_s": 4.4, "lifetime_ps": 270, "percent_of_heat": 4.5}, {"branch": 2, "at": "q = (0, 1/13, 0)", "equivalent_wavevectors": 2, "frequency_cm-1": 24, "speed_km_per_s": 4.3, "lifetime_ps": 310, "percent_of_heat": 4.5}, {"branch": 1, "at": "q = (0, 1/13, 0)", "equivalent_wavevectors": 2, "frequency_cm-1": 23, "speed_km_per_s": 4.2, "lifetime_ps": 280, "percent_of_heat": 3.8}, {"branch": 1, "at": "q = (0, 0, 1/5)", "equivalent_wavevectors": 2, "frequency_cm-1": 29, "speed_km_per_s": 4.2, "lifetime_ps": 200, "percent_of_heat": 3.7}, {"branch": 1, "at": "q = (1/17, 0, 1/5)", "equivalent_wavevectors": 4, "frequency_cm-1": 39, "speed_km_per_s": 4.2, "lifetime_ps": 120, "percent_of_heat": 3.4}, {"branch": 1, "at": "q = (1/17, 1/13, 1/5)", "equivalent_wavevectors": 8, "frequency_cm-1": 46, "speed_km_per_s": 4.3, "lifetime_ps": 62, "percent_of_heat": 3.3}, {"branch": 2, "at": "q = (1/17, 0, 1/5)", "equivalent_wavevectors": 4, "frequency_cm-1": 40, "speed_km_per_s": 4.3, "lifetime_ps": 89, "percent_of_heat": 2.7}, {"branch": 1, "at": "q = (1/17, 2/13, 1/5)", "equivalent_wavevectors": 8, "frequency_cm-1": 62, "speed_km_per_s": 4.3, "lifetime_ps": 42, "percent_of_heat": 1.8}], "heat_capacity_weighted_anharmonic_linewidth_percent_of_frequency": 2.8, "that_linewidth_without_four_phonon_scattering_percent": 1.6, "cubic_forces_at_classical_thermal_displacements_percent_of_harmonic": 22, "four_phonon_percent_of_heat_carrying_phonons_scattering": 16, "tunnelling_percent_of_conductivity": 4}, "ground_state": {"method": "r²SCAN+U", "program": "dft", "energy_above_hull_meV_per_atom": 42, "magnetic_order": "antiferromagnetic"}, "notes_on_the_results": {"notes": ["The forces are those of the antiferromagnetic state that was calculated, at 0 K. Its spins then have less symmetry than the crystal, so the fit averages the force constants over their domains, and misses the harmonic forces by 0.8%. Heat that the spins carry is left out, and so is their scattering of phonons. That scattering would lower the lattice's part, above all where the spins are disordered. In our test at 300 K, MnF₂, MnO and MnTe, and NiO and Fe₂O₃ with a U, came out at 0.7 to 1.4 times their measured conductivities, but Cr₂O₃ at 3.4 times.", "The conductivity would be 24% higher without four-phonon scattering, and unchanged in the relaxation-time approximation.", "Our own correction for the longest sound waves, which phono3py's mesh samples poorly, gives 12% of the conductivity.", "The grains' walls are taken to scatter every phonon. The conductivity in grains includes 0.42 W/(m K) of tunnelling, which was calculated again with the walls' scattering added to the modes' widths. The values by axis within one grain include tunnelling.", "Tunnelling isn't calculated again for the mean values without four-phonon scattering and with one isotope of each element, but is held at 0.42 W/(m K).", "By the fitted force constants, the lowest optical mode at Γ is 203 cm⁻¹, moving the atoms mostly along a, with 52% of its kinetic energy on V and 43% on Ca; and the lowest mode of the waves that double the cell, at the zone-boundary point q = (0, 0, 1), is 139 cm⁻¹, moving the atoms mostly along b, with 79% of its kinetic energy on Ca and 21% on O (21% on O2). A mode can be low because its atoms are heavy, so these shares needn't show which atom is held most loosely.", "A separate calculation of its harmonic spectrum, by frozen waves, found no imaginary mode at its own wavevectors.", "The remaining notes are on the crystal's structure and ground state.", "The lowest calculated mixture of competing phases rests on the fitted energy of V, with which that metal's compounds are usually off by 0.1 eV for each of its atoms, and seldom by over 0.3. Alloys and other metal-rich compounds of V are left out in r²SCAN+U, and one of them might lower the mixture."]}, "run_times": {"this_property": ["Drawing of randomly displaced supercells: 1 s on 4 vCPUs (AMD EPYC).", "r²SCAN+U single point, 76 runs (spin-polarised): from 13 s (48 atoms, 6 k-points) to 44 s (60 atoms, 9 k-points) on 16 vCPUs, summing to 25 min.", "r²SCAN+U single point, 4 runs (36 atoms, 6 k-points, spin-polarised): 28 to 30 s each on 4 vCPUs (AMD EPYC), summing to 1.9 min.", "PBEsol+U single point, 2 runs (12 atoms, spin-polarised): 11 s (4×4×4 k-mesh) and 26 s (256 k-points) on 4 vCPUs (AMD EPYC).", "PBEsol+U relaxation (12 atoms, 4×4×4 k-mesh, spin-polarised, 6 steps): 18 s on 4 vCPUs (AMD EPYC).", "PBEsol+U single point with band energies, 2 runs (12 atoms, 256 k-points, spin-polarised): 9 s (bands at 32 k-points) and 17 s (bands at 129 k-points) on 16 vCPUs (AMD EPYC).", "PBEsol+U DFPT permittivity and Born charges with their ground state (12 atoms, 96 k-points, further k-points of its own for the field's response, spin-polarised): 21 s on 16 vCPUs (AMD EPYC).", "phono3py and FourPhonon, phonon Boltzmann transport with three-phonon scattering and randomly sampled four-phonon processes, after a fit of force constants to given forces (6 atoms, 2,210 three-phonon q-points): 5.8 min on 16 vCPUs (AMD EPYC).", "Together these used 8.7 vCPU-hours."]}}